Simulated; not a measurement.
{"formula": "NiO", "space_group": "Fm-3m", "property": "sound speeds, the Debye temperature, and rough estimates of the thermal conductivity", "method": {"name": "Christoffel's equation for sound, starting from the crystal as relaxed in BLYP", "program": "dft", "run_in": "BLYP", "by_quantity": ["Debye temperature, longitudinal speed of sound, transverse speed of sound: BLYP, from the elastic constants"], "in_general": "The elastic constants, from strained cells in the ground state's own method, give the speeds and the Debye temperature. Cahill's model gives the conductivity of a glass, and Slack's formula a rough one for the crystal, with no scattering calculated and the anharmonicity guessed from Poisson's ratio. In our test on 51 measured crystals, with r²SCAN's elastic constants, Slack's was typically off by a factor of 2.6, either way. The ground state's own program gives the stresses. Our own scripts fit the elastic constants to them, and apply the published formulas."}, "values": {"longitudinal_sound_speed_of_a_polycrystal_in_km/s": 6.5, "shear_sound_speed_of_a_polycrystal_in_km/s": 3.38, "Debye_mean_of_the_sound_speeds_in_km/s": 3.78, "highest_sound_speed_in_any_direction_in_km/s": 6.71, "lowest_sound_speed_in_any_direction_in_km/s": 3.2, "acoustic_impedance_of_a_polycrystal_in_MRayl": 41.9, "Debye_temperature_from_the_elastic_constants_in_K": 529, "least_lattice_thermal_conductivity_at_300_K_by_Cahill's_model_in_W/(m_K)": 1.32, "lattice_thermal_conductivity_at_300_K_by_Slack's_formula_in_W/(m_K)": 21.7}, "structure": {"cell": {"a": 4.252}, "sites": [["Ni", "4a", 0, 0, 0], ["O", "4b", 0.5, 0.5, 0.5]], "relaxed_in": "BLYP", "starting_structure": "a measured one from the Crystallography Open Database"}, "notes_on_the_results": {"notes": ["Sound, from the elastic constants by the DFT code's BLYP: in a polycrystal 6.50 km/s lengthwise and 3.38 in shear, from a bulk modulus of 174 GPa, a shear modulus of 73.7 GPa and a density of 6.45 g/cm³. Its acoustic impedance is 41.9 MRayl.", "The three waves' speeds in km/s are 6.71, 3.20 and 3.20 along a. Over all directions they range from 3.20 to 6.71.", "Debye temperature: 529 K, from a mean speed of 3.78 km/s, which is over the single crystal's directions and weights the slowest waves most.", "Cahill's model gives 1.32 W/(m K) at 300 K for the conductivity that its lattice would have as a glass, which is roughly the least that it could have.", "Slack's formula gives 22 W/(m K) at 300 K, for 2 atoms in the primitive cell and a Grüneisen parameter of 1.87, which is only guessed from Poisson's ratio, 0.31. No scattering of phonons was calculated."]}, "run_times": {"this_calculation": ["BLYP relaxation in a fixed cell for the elastic constants, 4 runs (4 atoms, 1,372 k-points, spin-polarised, 1 step): 4 to 8 s each on 16 vCPUs (Intel Xeon), summing to 23 s.", "BLYP relaxation in a fixed cell for the elastic constants (4 atoms, 1,372 k-points, spin-polarised, 1 step): 4 s on 4 vCPUs (Intel Xeon).", "Together these used 6.4 vCPU-minutes."]}}